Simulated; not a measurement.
{"material": "amorphous SiO₂/largely crystalline HfO₂ with an oxide layer of 75% Sc and 25% Sm", "family": "dipole layers between amorphous silica and largely crystalline hafnia", "design": {"dopant": "Sm", "codopant": "Sc", "share": 75}, "added_cations_1e14_per_cm2": {"Sc": 5.44, "Sm": 1.81}, "method": "Learned potentials made this structure. NEP89 quenched the two films, and PET-MAD relaxed them, and then, with every mass set to 25 u, melted the middle of the stack at 5000 K, held it at 3200 K for 4.5 ps, cooled it to 1400 K in 9 ps and then to 100 K, and relaxed it. r²SCAN in our DFT code at 500 eV (PAW, Γ point, dipole correction) then relaxed it for up to 12 steps, towards 0.12 eV/Å. Atoms tagged 0 stayed where the potentials put them, and those tagged 2 moved as one body. The undoped stacks' and crystalline oxides' values were calculated beforehand in our DFT code, with the same PAW files. A threshold shift is the vacuum step of a blank, which is the same stack with a layer of HfO₂, less this stack's. The learned potential is poor for open 4f shells, so it melted Y in place of Sm, and only the DFT relaxation tells the two apart. There Sm is trivalent, with its 4f electrons held in the core, so their levels are left out of the gap.", "check_against_measurements": "This method missed its check: for six elements, differences between mean shifts were 0.32 V off, where 0.25 was allowed and predicting no change gives 0.44. That supports a large change's direction, and not its size. The other quantities are unchecked. Measured with Sc alone, in other stacks: −0.05 V for a whole film of its oxide, with fixed charge taken out (Adachi et al., ECS Transactions 11(4), 157, 2007). No measured shift was compared for Sm.", "limits": "There is no silicon channel, gate metal or fixed charge, and the layer was put at the interface by hand. The potentials have no explicit long-range electrostatics. PET-MAD's energies favour large dipoles more than r²SCAN's do, so it probably exaggerates differences between layers. The slab's free faces can set its gap. The melt's height is fixed by an assumed volume for each oxide, which the added thickness mostly repeats.", "note": "This is one small glass. Its step scatters from glass to glass by 0.6 to 1.2 V, depending on the layer, so only the mean of many is a prediction. A state's shares are as our DFT code divides it among the atoms, and another division would give other shares.", "caution": "Some of these results are doubtful; see the notes after them.", "zero_of_the_shifts": "The blank only adds HfO₂ to HfO₂, which should shift nothing, yet its vacuum step lies 0.26 ± 0.05 V from that of the stack with no layer, for an unknown cause. So the zero of these shifts is unsure by about that much, and those from the blank were mostly more negative than the measured ones. This layer's mean shift is negative from the blank and positive from the stack with no layer, so the calculation doesn't show which way it moves a threshold.", "threshold_shift_of_all_cells_V": {"mean": -0.193, "standard_error": 0.064, "cells": 128, "mean_from_the_stack_with_no_layer": 0.072}, "r2SCAN": {"vacuum_step_hafnia_less_silica_eV": -1.084, "slab_gap_eV": 4.453, "highest_filled_state_shares": {"Si": 0.0, "O": 0.95, "Hf": 0.05, "Sm": 0.0, "Sc": 0.0}, "lowest_empty_state_shares": {"Si": 0.03, "O": 0.37, "Hf": 0.16, "Sm": 0.03, "Sc": 0.41}, "threshold_shift_V": -0.711, "largest_force_left_eV_per_angstrom": 0.115, "dopants": {"Sc": {"effective_coordination_number": 5.59, "oxygen_bond_angstrom": 2.114, "share_of_its_oxygens_on_Si": 0.38, "share_of_its_oxygens_on_Hf": 0.73}, "Sm": {"effective_coordination_number": 4.12, "oxygen_bond_angstrom": 2.241, "share_of_its_oxygens_on_Si": 0.56, "share_of_its_oxygens_on_Hf": 0.56}}, "Si_O_Si_bridges": 42, "oxygens_on_one_Si": 12, "O_O_bonds": 0}, "structure_from_the_learned_potentials": {"cell_angstrom": [10.5, 10.5, 29.0], "elements": "Si O O Si O O Si O O O O O O O O O O O Si Si O Si O O O O Si Si O O Si O O Si Si O Si O Si Si O O O O Si Si O O O O O O O Si Si O O O Si Si Si O O Si O O O Si O O O Si O O O O Hf O O O O Hf O O O O Hf O O O O O O Hf O Hf O O Hf O O O O Hf Hf Hf Hf Hf O Hf Hf Hf Hf O Hf Hf Hf O Hf O O O O Hf O Hf O O O O O O O O O O Hf O O Hf O Hf O O O O O O Sm O Sm Sc O Sc Sc Sc Sc O O Sc O O O O", "tags": "00100110100011011001000010011011101100100111100001101101110010010111010111121121111211222212122221221222112121112122112211122111221212221122211211111111111111111111", "positions_angstrom": [[9.808, 4.388, 6.114], [6.827, 3.411, 7.908], [9.238, 6.925, 15.008], [0.954, 9.727, 6.561], [6.502, 7.398, 5.565], [8.306, 1.203, 11.928], [2.961, 4.473, 9.303], [2.878, 5.903, 8.47], [8.62, 7.649, 9.895], [0.759, 0.532, 5.576], [5.803, 4.938, 6.117], [9.678, 7.114, 7.569], [5.746, 3.86, 10.713], [1.467, 9.961, 10.564], [9.866, 4.404, 7.728], [4.979, 6.689, 9.94], [1.828, 3.321, 15.333], [4.779, 7.23, 7.402], [6.358, 0.833, 6.549], [7.502, 0.83, 10.571], [8.28, 4.0, 5.72], [10.03, 7.358, 6.006], [0.396, 3.266, 5.621], [7.738, 0.859, 7.448], [9.842, 2.851, 10.084], [0.888, 8.255, 5.88], [6.811, 3.658, 6.311], [8.831, 6.358, 10.893], [3.273, 8.48, 9.281], [4.859, 0.7, 7.265], [10.35, 4.094, 9.253], [7.274, 5.938, 11.075], [4.022, 9.799, 11.461], [3.263, 0.778, 7.7], [5.826, 3.193, 9.218], [5.105, 5.674, 12.391], [3.914, 7.117, 8.745], [10.159, 9.804, 7.583], [5.53, 9.594, 12.007], [6.037, 6.415, 6.76], [4.265, 3.652, 8.726], [8.031, 3.021, 17.791], [6.494, 1.784, 9.745], [1.487, 3.875, 9.136], [4.576, 4.214, 11.792], [0.844, 1.93, 6.426], [7.196, 6.24, 7.919], [6.655, 10.052, 5.568], [10.175, 5.834, 5.439], [6.254, 4.09, 16.085], [9.34, 6.561, 12.412], [2.39, 1.992, 6.989], [9.863, 5.407, 10.117], [2.988, 9.819, 10.186], [7.415, 8.677, 5.962], [9.75, 2.467, 14.818], [0.166, 4.935, 14.013], [3.332, 0.699, 9.312], [9.21, 0.554, 8.095], [8.287, 7.394, 8.337], [5.916, 0.512, 14.923], [6.299, 2.237, 5.704], [8.869, 8.301, 5.318], [5.846, 6.653, 11.291], [10.222, 1.77, 7.626], [9.926, 4.405, 16.314], [5.889, 8.015, 12.136], [0.3, 3.684, 15.106], [7.6, 8.695, 7.605], [8.85, 0.351, 9.664], [2.43, 9.941, 7.229], [9.249, 5.786, 13.848], [4.312, 8.268, 17.779], [6.225, 9.8, 15.99], [6.106, 5.564, 19.927], [6.22, 9.089, 23.671], [6.198, 4.278, 18.182], [2.689, 8.104, 19.75], [2.722, 9.092, 23.673], [6.23, 2.829, 19.593], [9.734, 0.303, 20.022], [9.059, 0.796, 13.825], [7.99, 0.269, 18.071], [4.467, 6.686, 21.668], [8.866, 9.642, 14.792], [2.528, 7.534, 15.572], [4.465, 2.688, 23.244], [9.718, 6.65, 23.629], [0.969, 9.411, 21.859], [2.719, 3.837, 23.682], [7.956, 5.504, 18.115], [6.216, 1.396, 23.615], [7.235, 1.539, 14.847], [2.719, 0.026, 22.139], [0.961, 1.44, 21.66], [6.221, 0.027, 22.142], [4.465, 1.436, 21.659], [0.999, 0.299, 18.049], [9.72, 0.03, 22.145], [9.72, 9.094, 23.677], [9.803, 5.555, 19.983], [4.47, 9.409, 21.853], [7.969, 1.44, 21.663], [4.47, 7.942, 23.249], [0.93, 1.65, 19.565], [9.72, 4.256, 18.39], [0.966, 2.688, 23.249], [2.686, 4.216, 18.502], [6.214, 3.837, 23.672], [7.94, 6.996, 19.458], [7.946, 1.611, 19.518], [4.247, 6.924, 16.18], [7.972, 7.943, 23.25], [8.105, 8.222, 17.62], [6.217, 5.277, 22.148], [2.718, 5.278, 22.155], [4.501, 7.003, 19.549], [1.069, 5.669, 18.004], [0.97, 7.944, 23.254], [9.717, 1.398, 23.62], [9.646, 2.79, 19.778], [2.682, 0.274, 20.017], [2.735, 2.79, 19.907], [9.719, 5.28, 22.156], [7.972, 6.688, 21.667], [0.923, 7.007, 19.575], [4.325, 3.156, 17.928], [6.186, 0.34, 19.98], [7.97, 4.162, 21.862], [7.973, 9.411, 21.857], [2.752, 5.559, 20.016], [2.719, 6.649, 23.626], [9.668, 8.074, 19.74], [2.715, 1.395, 23.61], [0.968, 4.164, 21.867], [6.222, 6.647, 23.62], [2.666, 9.596, 18.355], [6.229, 8.108, 19.538], [4.464, 4.16, 21.857], [7.967, 2.691, 23.249], [9.716, 3.839, 23.682], [4.478, 1.673, 19.524], [7.977, 4.784, 14.073], [0.965, 6.691, 21.672], [4.53, 3.381, 13.153], [6.591, 10.047, 10.875], [0.891, 8.285, 17.829], [4.079, 5.158, 15.223], [0.654, 6.844, 16.161], [0.298, 0.783, 13.031], [0.162, 1.08, 11.007], [5.943, 5.215, 14.385], [4.603, 1.358, 15.25], [9.693, 9.596, 18.367], [6.188, 9.696, 18.151], [7.716, 8.313, 15.644], [3.785, 3.118, 15.046], [3.218, 4.484, 10.935], [6.04, 7.035, 15.212], [8.002, 3.231, 15.745], [5.824, 10.3, 13.424], [4.343, 0.291, 18.077], [4.402, 5.706, 17.91], [0.999, 3.148, 18.14]]}, "structure_after_r2SCAN": {"cell_angstrom": [10.5, 10.5, 29.0], "elements": "Si O O Si O O Si O O O O O O O O O O O Si Si O Si O O O O Si Si O O Si O O Si Si O Si O Si Si O O O O Si Si O O O O O O O Si Si O O O Si Si Si O O Si O O O Si O O O Si O O O O Hf O O O O Hf O O O O Hf O O O O O O Hf O Hf O O Hf O O O O Hf Hf Hf Hf Hf O Hf Hf Hf Hf O Hf Hf Hf O Hf O O O O Hf O Hf O O O O O O O O O O Hf O O Hf O Hf O O O O O O Sm O Sm Sc O Sc Sc Sc Sc O O Sc O O O O", "tags": "00100110100011011001000010011011101100100111100001101101110010010111010111121121111211222212122221221222112121112122112211122111221212221122211211111111111111111111", "positions_angstrom": [[9.808, 4.388, 6.114], [6.827, 3.411, 7.908], [8.591, 7.098, 14.822], [0.954, 9.727, 6.561], [6.502, 7.398, 5.565], [8.298, 1.105, 12.006], [2.94, 4.467, 9.273], [2.878, 5.903, 8.47], [8.605, 7.679, 9.885], [0.759, 0.532, 5.576], [5.803, 4.938, 6.117], [9.678, 7.114, 7.569], [5.654, 3.856, 10.757], [1.441, 9.916, 10.594], [9.866, 4.404, 7.728], [5.012, 6.759, 9.888], [1.465, 3.776, 15.636], [4.779, 7.23, 7.402], [6.358, 0.833, 6.549], [7.528, 0.846, 10.595], [8.28, 4.0, 5.72], [10.03, 7.358, 6.006], [0.396, 3.266, 5.621], [7.738, 0.859, 7.448], [9.814, 2.891, 10.116], [0.888, 8.255, 5.88], [6.811, 3.658, 6.311], [8.803, 6.36, 10.836], [3.205, 8.46, 9.225], [4.859, 0.7, 7.265], [10.345, 4.103, 9.253], [7.25, 5.88, 10.926], [4.002, 9.689, 11.392], [3.263, 0.778, 7.7], [5.83, 3.224, 9.245], [5.01, 5.815, 12.257], [3.914, 7.117, 8.745], [10.159, 9.804, 7.583], [5.521, 9.596, 11.904], [6.037, 6.415, 6.76], [4.265, 3.652, 8.726], [7.392, 3.389, 17.638], [6.579, 1.872, 9.794], [1.474, 3.852, 9.098], [4.48, 4.304, 11.793], [0.844, 1.93, 6.426], [7.196, 6.24, 7.919], [6.655, 10.052, 5.568], [10.175, 5.834, 5.439], [5.694, 4.198, 15.864], [9.165, 6.642, 12.369], [2.39, 1.992, 6.989], [9.888, 5.446, 10.098], [2.944, 9.775, 10.151], [7.415, 8.677, 5.962], [9.521, 2.615, 14.817], [-0.216, 5.124, 14.047], [3.3, 0.678, 9.314], [9.21, 0.554, 8.095], [8.287, 7.394, 8.337], [5.604, 0.721, 14.733], [6.299, 2.237, 5.704], [8.869, 8.301, 5.318], [5.892, 6.698, 11.211], [10.222, 1.77, 7.626], [9.246, 4.581, 16.18], [6.038, 8.054, 12.068], [-0.077, 3.945, 15.211], [7.6, 8.695, 7.605], [8.861, 0.378, 9.672], [2.43, 9.941, 7.229], [8.833, 5.882, 13.782], [3.71, 8.65, 17.574], [5.773, 10.02, 15.828], [5.472, 5.95, 19.708], [5.574, 9.515, 23.428], [5.582, 4.66, 17.969], [2.083, 8.526, 19.551], [2.076, 9.518, 23.43], [5.546, 3.239, 19.363], [9.098, 0.724, 19.76], [8.971, 0.838, 14.015], [7.349, 0.654, 17.843], [3.82, 7.112, 21.426], [8.89, 9.775, 15.256], [2.133, 8.025, 15.218], [3.819, 3.115, 23.002], [9.072, 7.076, 23.387], [0.322, 9.837, 21.617], [2.072, 4.263, 23.439], [7.282, 5.897, 17.879], [5.57, 1.822, 23.373], [7.001, 1.622, 14.72], [2.073, 0.452, 21.896], [0.315, 1.867, 21.417], [5.574, 0.453, 21.9], [3.818, 1.862, 21.416], [0.405, 0.773, 17.813], [9.074, 0.456, 21.903], [9.074, 9.52, 23.434], [9.161, 6.004, 19.745], [3.823, 9.835, 21.611], [7.323, 1.866, 21.42], [3.824, 8.369, 23.006], [0.285, 2.083, 19.341], [9.022, 4.656, 18.224], [0.32, 3.114, 23.007], [2.01, 4.638, 18.125], [5.567, 4.263, 23.43], [7.329, 7.396, 19.254], [7.305, 1.997, 19.295], [3.757, 7.314, 15.946], [7.325, 8.369, 23.007], [7.463, 8.566, 17.49], [5.571, 5.703, 21.906], [2.071, 5.704, 21.912], [3.87, 7.388, 19.318], [0.435, 6.171, 17.64], [0.323, 8.371, 23.012], [9.07, 1.824, 23.377], [8.974, 3.214, 19.624], [2.06, 0.714, 19.788], [2.137, 3.23, 19.561], [9.072, 5.706, 21.913], [7.326, 7.115, 21.425], [0.321, 7.418, 19.305], [3.686, 3.528, 17.533], [5.547, 0.748, 19.749], [7.323, 4.589, 21.62], [7.326, 9.838, 21.614], [2.08, 5.954, 19.709], [2.073, 7.076, 23.383], [9.068, 8.499, 19.474], [2.068, 1.821, 23.368], [0.322, 4.59, 21.625], [5.576, 7.073, 23.377], [2.062, 10.018, 18.157], [5.6, 8.496, 19.364], [3.818, 4.586, 21.614], [7.321, 3.117, 23.007], [9.07, 4.266, 23.439], [3.831, 2.075, 19.277], [7.556, 4.876, 13.91], [0.318, 7.117, 21.429], [4.376, 3.669, 13.243], [6.546, 10.092, 10.765], [0.355, 8.792, 17.651], [3.626, 5.52, 15.062], [0.116, 7.643, 15.785], [0.196, 0.68, 13.249], [0.17, 1.096, 11.149], [5.495, 5.464, 14.283], [4.314, 1.605, 15.009], [9.075, 10.025, 18.077], [5.564, 10.046, 17.969], [7.231, 8.538, 15.556], [3.564, 3.422, 15.298], [3.14, 4.522, 10.904], [5.599, 7.307, 15.111], [7.545, 3.414, 15.56], [5.698, 10.384, 13.294], [3.74, 0.691, 17.833], [3.83, 6.082, 17.679], [0.287, 3.614, 18.006]]}, "notes_on_the_results": {"known_limit": "Where our DFT code holds a lanthanide's 4f shell in the core, it uses pslibrary's PAW files with an added f projector. That projector was set by agreement with VASP, so a repeat in VASP isn't wholly independent. "}, "run_times": ["melt and quench of 2 cells with the learned potential PET-MAD, 64 runs (164 atoms): 2,531 to 5,647 s each on 4 vCPUs (AMD EPYC, Intel Xeon).", "r²SCAN relaxation in our DFT code, 128 runs (164 atoms): 131 to 772 s each on 16 vCPUs (AMD EPYC, Intel Xeon).", "HSE06 single point in our DFT code, 4 runs (164 atoms): 539 to 1,003 s each on 16 vCPUs (AMD EPYC, Intel Xeon)."]}